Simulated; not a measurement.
{"formula": "CuAl3P2Se2", "space_group": "P-4m2", "property": "point defect", "of": {"defect": "C on P's site"}, "method": {"name": "r²SCAN supercell at one k-point, searched from several starting structures in PBEsol, corrected for its size, and set against HSE06's band edges", "program": "VASP 6.6.1, with our DFT code for the band edges and the permittivity, and pydefect 0.10.1 for the correction", "known_error": "Twenty-four acceptors' levels were 0.26 eV from measured ones on average, and mostly too deep; formation energies were 0.5 eV off for Schottky and Frenkel pairs, nearly all in halides, and a like calculation of neutral oxygen vacancies was 0.8 eV off."}, "notes": ["Charges from +1 to −1 were calculated, in a supercell of 64 atoms whose images lie 11.0 Å apart. There, at one mean-value k-point, away from Γ, VASP relaxed eight defect structures with PBEsol, and then, with r²SCAN, the best at each charge that the defect held. A relaxation stops, often at its first step in the second functional, once it is predicted to gain under 4 meV more in the first or 8 meV in the second, and that gain is counted. One that runs out of steps may have up to 50 meV left. The size correction (after Kumagai and Oba) uses a static permittivity of 9.1 to 9.2 by axis.", "Only the nearest neighbours are listed, so longer bonds may be left out.", "The remaining notes are on the crystal's structure and ground state.", "r²SCAN puts Cu's and Ag's filled d levels too high, so such a compound's gap is typically 0.6 to 1.1 eV too narrow, and can close."], "structure": {"cell": {"a": 3.891, "c": 11.126}, "sites": [["Cu", "1a", 0, 0, 0], ["Al", "1d", 0, 0, 0.5], ["Al", "2f", 0.5, 0.5, 0.2558], ["P", "2g", 0, 0.5, 0.3773], ["Se", "2g", 0, 0.5, 0.8731]], "relaxed_in": "r²SCAN", "starting_structure": "a calculated one, made by putting other elements into a structure from the Materials Project or the Crystallography Open Database and relaxing it with the learned potential PET-OMat"}, "values": {"host_band_gap_eV": 1.91, "stable_charges": [0, -1], "transition_levels": [{"charges": "0/-1", "above_valence_band_eV": 0.18, "below_conduction_band_eV": 1.73, "kind": "shallow acceptor"}], "formation_energy_with_fermi_level_at_valence_band_top_eV": {"0": 1.97, "-1": 2.15}, "formation_energy_with_fermi_level_in_mid_gap_eV": 1.2, "growth_for_these_energies": {"favours_the_defect": "most", "chemical_potentials_from_elements_at_0_K_eV": {"C": 0.0, "P": -0.46}, "in_equilibrium_with": ["the phases into which the crystal would decompose, in its place", "elemental C", "elemental Cu", "solid AlP from the Materials Project", "solid CuAlSe₂ from the Materials Project", "solid CuAl₅Se₈ (structure by analogy)"]}}, "ground_state": {"method": "r²SCAN", "program": "our DFT code", "energy_above_hull_meV_per_atom": 6, "magnetic_order": "none"}, "notes_on_the_results": {"notes": ["Aligned by the mean electrostatic potential, HSE06's valence-band top lies 0.67 eV below r²SCAN's, and its conduction-band bottom 0.03 eV above r²SCAN's, whose gap is 1.20 eV with the supercell's settings. Unless it is said below, a deep level stays put while those edges move, so its depth changes by that edge's shift.", "The level (0/−1) is shallow: no deeper state of its hole was found by a search that began in PBEsol, and a hydrogen-like model with a calculated band mass of 1.1 free-electron masses binds it by roughly 0.18 eV.", "At a charge of −1, it has 4 Al at 2.00 Å, where P had 4 Al at 2.37 Å.", "These energies put the crystal 6 meV per atom above its competing phases of other formulas, which is within the functional's error, so it is taken as level with them, which narrows the chemical potentials' range or fixes them."]}, "run_times": {"this_property": ["Our DFT code, r²SCAN single point (8 atoms, 50 k-points): 7 s on 4 vCPUs (AMD EPYC).", "Our DFT code, HSE06 single point with band energies (8 atoms, 147 k-points, bands at 3 k-points): 71 s on 16 vCPUs (AMD EPYC).", "Our DFT code, r²SCAN single point with band energies (8 atoms, 128 k-points, bands at 4 k-points): 8 s on 4 vCPUs (AMD EPYC).", "Our DFT code, r²SCAN DFPT Γ-point phonons, permittivity and Born charges with their ground state (8 atoms, 128 k-points, further k-points of its own for the field's response): 35 s on 16 vCPUs (AMD EPYC).", "pydefect, finite-size charge corrections, 7 runs: 2 to 3 s each on 4 vCPUs (AMD EPYC), summing to 15 s.", "Its runs, timed or not, include those on the perfect crystal, and any on an element, but not those behind its hull of competing phases."]}}